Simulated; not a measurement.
{"film": "amorphous Ga₂O₃", "defect": "an oxygen vacancy", "method": "Plane-wave PAW DFT in VASP 6.6.1, with the potentials In_d, Ga_d_GW, Zn, O and H, at 450 eV, in a periodic amorphous cell of about 72 metal atoms, made self-consistent at the one k-point (¼, ¼, ¼). Each run begins with a rough one in PBEsol, which in a charged cell gives a BRMIX warning, as it starts from neutral atoms. Every run is a single point at a structure that r²SCAN relaxed in our DFT code, in a cell that a learned potential had quenched. A defect's structure is a minimum from a search about one site. It needn't be the lowest there, nor its charge the stable one. The cell has one defect for about 100 O, and a uniform background cancels any charge. Its O are matched to the perfect film's by the least movement, which also names any vacant site, and a distance from the defect is from the nearest of that site and its H. r²SCAN and LAK are meta-GGAs, and HSE06 is a screened hybrid. A quadrupole coupling, as NMR sees it, is C_Q = eQV_zz/h, where V_zz is the largest principal value in size of the electric field gradient at the nucleus, with the atoms at rest and no spin. η is that tensor's asymmetry, from 0 to 1, and near 1 the sign of C_Q means little. Q is 2.85783 for ²H, −25.58 for ¹⁷O, 772 for ¹¹⁵In, 107 for ⁷¹Ga and 122 for ⁶⁷Zn, in mb (Pyykkö, Mol. Phys. 116, 1328, 2018), the last good to 8%. The cores are frozen, so their polarisation is left out. The atoms described are any H, any hydroxyl's O, the nearest metal to any H on metal and, where electrons are trapped, the nearby metal or pair of metals whose spheres gain most s electrons in r²SCAN. Beside an H, those must also match the metals that hold the electrons in our DFT code. If that leaves no O or no metal, the most changed one is added, which is that within 4 Å whose 1s level the defect moves most, up or down. In, Ga and Zn count as bonded to O within 2.65, 2.35 and 2.5 Å, and to H within 2.45, 2.2 and 2.25, and H to O within 1.3.", "film's_making": "The film is modelled by 8 cubic, periodic and stoichiometric cells of 180 atoms, with no surface and no hydrogen of their own. A learned potential cooled each from a melt, at 10 K/ps from 1,900 to 700 K, at no pressure. r²SCAN relaxed the cells to zero pressure, though a cube keeps a shear stress of about 1 GPa, and aged them: it put a vacancy (neutral, and +2) or a proton at each O, or a hydride beside each metal atom, relaxed, undid that and relaxed again, and kept any form that was over 0.04 eV lower with no O–O or metal–metal bond. A wider search can still find lower ones. A sputtered or ALD film isn't made so, and its structure may differ.", "known_errors": "Against PySCF's r²SCAN with all electrons in 11 small molecules, the gradients at In, Ga and Zn were on average 10 to 12% too small with the usual potentials, and 2 to 4% with semicore ones, which free the next s and p shells. With either they were about 4% too small at O, and 3% too large at H. In four cells of amorphous InGaZnO₄, semicore potentials raised In's by 10%, Ga's by 9% and Zn's by 4%. No value here is corrected for that. In five defects' cells with the usual potentials, a cutoff of 600 eV or four k-points moved an element's in r²SCAN by under 1% on average. No larger cell was tried, and no second code has repeated a film.", "lab_check": "Against seven measured couplings of Zn, Ga and O in crystalline oxides and hydroxides, r²SCAN's median miss was 20%, which misses our bar of 15%, LAK's 20% and HSE06's 18%. r²SCAN's were 20 to 26% too small at three Ga, 43% at the one Zn, and up to 17% too large at three O. With semicore potentials, which we tried afterwards, its median miss was 18%. We found none at In or H, or in a film.", "series": "Quadrupole couplings: oxygen vacancies in amorphous Ga₂O₃", "cell": {"name": "cell 8, site 121", "atoms_with_no_defect": "Ga72 O108", "side_Å": 12.96, "film's_density_g/cm³": 5.26}, "charge": "0", "metals_about_the_vacant_site_in_the_perfect_film": "Ga4", "atoms_within_4_Å_of_the_defect_or_described_below,_by_their_numbers_in_this_cell,_xyz_in_Å": "the vacant site: 0.00 0.00 0.00; Ga 34: 0.68 -1.04 0.13; Ga 30: -0.99 0.61 -1.27; Ga 47: 1.50 1.57 0.15; O 78: -0.04 2.28 -0.70; O 97: -2.18 0.98 0.18; O 89: 2.28 -0.06 0.74; Ga 45: -1.24 1.22 1.75; O 153: 0.54 1.38 2.01; O 80: -0.23 -2.44 1.04; O 176: 1.12 -2.09 -1.47; O 154: -1.62 -1.03 -2.25; O 107: 0.03 1.05 -3.04; O 133: 2.56 1.43 -1.52; O 86: -2.34 -0.03 2.49; Ga 33: -0.48 -2.50 -2.35; O 123: -2.51 1.51 -2.45; Ga 8: -3.78 0.14 0.64; O 87: 0.89 -1.72 3.36; O 117: 2.20 3.10 1.06; Ga 40: 1.79 1.54 -3.18", "nuclei": [{"nucleus": "¹⁷O of atom 153", "is": "the most changed O within 4 Å", "neighbours_(and_how_many_O_each_metal_has)": "Ga at 1.80 Å (4 O), Ga at 1.84 Å (4 O), Ga at 2.10 Å (5 O)", "from_the_defect_Å": 2.5, "in_the_perfect_film": "Ga at 1.81 Å (4 O), Ga at 1.82 Å (5 O), Ga at 2.09 Å (6 O)", "moved_from_there_Å": 0.13, "in_the_perfect_film_in_r²SCAN": {"C_Q_MHz": -5.49, "η": 0.6}, "C_Q_MHz": {"r²SCAN": -5.75, "LAK": -5.47, "HSE06": -5.91}, "η": {"r²SCAN": 0.82, "LAK": 0.81, "HSE06": 0.81}}, {"nucleus": "⁷¹Ga of atom 34", "is": "a metal with a share of the trapped electrons", "neighbours": "O at 1.90, 1.96 and 1.97 Å; nearest metal Ga at 2.73 Å", "from_the_defect_Å": 1.25, "in_the_perfect_film": "O at 1.86, 1.90, 1.93, 1.94 and 2.13 Å; nearest metal Ga at 2.92 Å", "moved_from_there_Å": 0.72, "s_electrons_gained_in_r²SCAN": 0.17, "in_the_perfect_film_in_r²SCAN": {"C_Q_MHz": -18.8, "η": 0.55}, "C_Q_MHz": {"r²SCAN": -16.9, "LAK": -18.1, "HSE06": -17.7}, "η": {"r²SCAN": 0.68, "LAK": 0.68, "HSE06": 0.7}}, {"nucleus": "⁷¹Ga of atom 30", "is": "a metal with a share of the trapped electrons", "neighbours": "O at 1.91, 2.01, 2.01, 2.09 and 2.13 Å; nearest metal Ga at 2.73 Å", "from_the_defect_Å": 1.72, "in_the_perfect_film": "O at 1.93, 1.93, 2.00, 2.00, 2.02 and 2.08 Å; nearest metal Ga at 2.73 Å", "moved_from_there_Å": 0.26, "s_electrons_gained_in_r²SCAN": 0.05, "in_the_perfect_film_in_r²SCAN": {"C_Q_MHz": -7.7, "η": 0.87}, "C_Q_MHz": {"r²SCAN": -5.7, "LAK": -5.1, "HSE06": -5.7}, "η": {"r²SCAN": 0.34, "LAK": 0.54, "HSE06": 0.41}}], "other_atoms_within_4_Å": {"columns": "the atom (and its neighbours), its distance from the defect in Å, C_Q in MHz in the perfect film in r²SCAN, the same here in r²SCAN, LAK and HSE06, and η here in r²SCAN", "rows": ["Ga 47 (5 O, was 6 O) 2.18 -7.2 -17.0 -17.1 -17.6 0.73", "O 78 (Ga3) 2.38 4.93 5.48 5.15 5.61 0.94", "O 97 (Ga3) 2.39 2.39 4.14 3.79 4.38 0.30", "O 89 (Ga3) 2.40 6.13 6.87 6.54 6.97 0.40", "Ga 45 (4 O, was 5 O) 2.47 -26.2 -22.5 -22.7 -23.5 0.64", "O 80 (Ga3) 2.66 5.70 6.03 5.64 6.25 0.52", "O 176 (Ga3) 2.79 5.91 5.73 5.32 5.97 0.41", "O 154 (Ga3) 2.96 4.91 4.48 4.20 4.66 0.31", "O 107 (Ga3) 3.22 -5.24 5.27 4.92 5.44 0.94", "O 133 (Ga3) 3.30 5.47 5.41 4.95 5.65 0.49", "O 86 (Ga2, was Ga3) 3.41 5.59 5.26 4.91 5.46 0.18", "Ga 33 (4 O) 3.46 9.8 -8.6 -8.5 -8.6 0.91", "O 123 (Ga3) 3.82 4.68 4.86 4.59 4.99 0.53", "Ga 8 (4 O, was 5 O) 3.84 22.6 22.8 22.9 23.4 0.56", "O 87 (Ga3) 3.88 4.29 4.25 3.96 4.39 0.61", "O 117 (Ga4) 3.95 2.94 2.99 2.84 3.08 0.67", "Ga 40 (4 O) 3.96 12.3 10.9 11.1 11.6 0.22"]}, "run_times": ["r²SCAN ground state, with core levels and field gradients, in VASP, 2 runs (179 to 180 atoms): 555 to 736 s each on 16 vCPUs (AMD EPYC, Intel Xeon).", "LAK ground state, with core levels and field gradients, in VASP (179 atoms): 563 s on 16 vCPUs (Intel Xeon).", "HSE06 ground state, with core levels and field gradients, in VASP (179 atoms): 2,377 s on 16 vCPUs (Intel Xeon)."]}